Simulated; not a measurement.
{"defect": "interstitial O", "place": "4.1 Å into the amorphous HfO₂ from interface 2, amorphous InGa₃Zn₂O₈ over amorphous HfO₂", "stack": "amorphous HfO₂ on amorphous InGa₃Zn₂O₈", "series": ["interstitial O in a stack of amorphous HfO₂ on amorphous InGa₃Zn₂O₈, by its depth at interface 2, amorphous InGa₃Zn₂O₈ over amorphous HfO₂"], "model": "The clean cell has 260 atoms and is 11.0 × 11.0 Å in the plane. It repeats 14 Å of amorphous InGa₃Zn₂O₈ and 12 Å of amorphous HfO₂, with no vacuum. The periodic stack has 14 Å of amorphous InGa₃Zn₂O₈ and 12 Å of amorphous HfO₂, with two abrupt interfaces and no hydrogen. Both glasses were melted and quenched together, with walls to keep their cations from mixing, on the learned potential NEP89, and then annealed on the learned potential PET-MAD, while a restraint kept the layers from polarising along the normal. This one was chosen from 8 that r²SCAN relaxed, by their energies, gaps, built-in fields and odd coordinations. It was quenched as InGaZnO₄, and Ga then replaced half of the In, evenly in depth and on the sites with fewer neighbours. r²SCAN aged it by keeping whichever of 601 local disturbances lowered it, and relaxed its atoms and its period at a fixed area. The glass rearranged on that replacement, with atoms moving by up to 2.3 Å, so a site may have other neighbours than in the InGaZnO₄ stack. It is one model of many possible local structures.", "method": "Plane-wave PAW DFT in our DFT code, with waves that fade out about a cutoff of 510 eV and end at 561, the one k-point (¼, ¼, ¼) and 0.01 eV of Gaussian smearing. The meta-GGA r²SCAN and the screened hybrid HSE06 each relaxed all the atoms, at a fixed lattice. The learned potential PET-MAD, which knows no charge, relaxed 70 starts near this site and proposed 31 forms. Rough neutral single points, and then the relaxed states' orbitals, suggested which charges could be stable with the Fermi level between about -0.2 and 4.5 eV on HSE06's scale below. No charge past ±4 was tried, nor past ±2 in a cell that differs from the clean one only by an O atom or an added H. r²SCAN relaxed the likeliest forms, and some that were built by rule, with the charge 0, −1 or −2. In each charge that it held, it also relaxed any new form among the lowest two that another learned potential found from those forms and 32 or more distortions. That search had two rounds, whose starts and forms are counted together, repeats included. The second had more and other distortions, and handed up to twice as many forms to r²SCAN. HSE06 relaxed the lowest of them and further starts, with the charge 0, −1 or −2. Each charge's lowest state was then solved again, in every functional, with a free spin and a search for lower electronic states. A charge counts only if it stays at the defect. Its periodic images are removed by this study's own solution of Komsa and Pasquarello's model, with a Gaussian charge and a fitted dipole between layers of calculated permittivity, lined up at the far atoms. As a check, HSE06 relaxed each state again in a cell of twice the area, without that search. A layer's band edges are calculated apart, in the same functional on a k-mesh, and lined up by the potential at its inner atoms. They are the bulk material's, and lack a thin layer's confinement, though a monolayer's are those of the lone sheet. A crystal's have r²SCAN's shift from spin–orbit coupling, which nothing else has, and a glass's lie in the tails of its bands. No energy has vibrations or temperature.", "known_errors": "Against 10 measured levels of dangling bonds at Si and SiC under SiO₂, HSE06 was 0.58 eV off on average (28% of the gap). That failed our check, as it did no better between like cases than predicting no change. On Si its +1/0 levels were on average 0.31 eV too low (28%), and its 0/−1 levels 0.13 eV too high (12%). On SiC those of a C adatom over a second-layer C, which may not be the measured centre, were 2.01 eV too high (62%). Against 46 measured levels of main-group defects in bulk crystals, placed in the middle of such stacks' channels, HSE06 gave a value for 43, and was 0.13 eV off on average (7% of the gap). That missed our marks, but beat predicting no change between like cases. Against 24 measured levels of transition metals placed likewise, HSE06 was 0.18 eV off on average (13% of the gap). That passed our check. Against 9 measured levels in insulators, which are less surely assigned, HSE06 gave a value for 7, and was 0.54 eV off on average (8% of the insulator's calculated gap), mostly too low. That missed our marks, but beat predicting no change between like cases. Against 36 measured valence offsets at insulators, HSE06 was 0.73 eV off on average (36% of their size), mostly too low. That missed our marks, but beat predicting no change between like cases. HSE06's isotropic hyperfine couplings were a median of 22% from 9 measured ones. That missed our marks, but beat predicting no change between like cases. A 4×4 k-mesh moved r²SCAN's formation energies of seven defects by up to 0.03 eV (about 1%) in a stack on Si that is 12 Å wide, and a Si vacancy's by 0.18 eV (about 5%) in one of 11 Å. The search for forms had one round unless the method says two, and it can miss a lower one, above all in a glass. After one round, a harder search put some charge over 0.1 eV lower in r²SCAN in 18 of 70 random defects, by 0.55 eV on average (19% of those formation energies) and up to 1.3. After two, a third round did so in 8 of 50 others, by 0.47 eV on average (23% of those formation energies) and up to 1.0. A state with fewer than two unpaired electrons had our DFT code's light search for lower electronic states, and its standard one lowered none of 180 such states. In 139 defects, VASP's r²SCAN levels on the same structures differed by 0.02 eV on average (0.8% of the first layer's HSE06 gap).", "notes": ["In charge −1 the atoms ended in different forms in HSE06 and r²SCAN, so part of their difference is one of structure.", "A cell of twice the area moves HSE06's energy of charge −2 by -0.27 eV, so the values aren't converged to better than that.", "The defect may have further levels in its own layer's wider gap, since a charge whose orbital lies in the bands of amorphous InGa₃Zn₂O₈ can't be kept on it here.", "In charge −1 it lies 2.4 Å into the amorphous HfO₂ from interface 2, amorphous InGa₃Zn₂O₈ over amorphous HfO₂.", "In charge −2 it lies 2.1 Å into the amorphous HfO₂ from interface 2, amorphous InGa₃Zn₂O₈ over amorphous HfO₂.", "In HSE06 the valence band of amorphous HfO₂ reaches into the gap of amorphous InGa₃Zn₂O₈, to 0.09 eV, so a level or a Fermi level under that lies in that band.", "In the cell of twice the area, the stack rearranged far from the defect in charge −1, so that gives no check."], "conventions": "Edges, levels and orbitals count from each functional's own valence edge of amorphous InGa₃Zn₂O₈, where that layer comes nearest to the defect. A formation energy has the Fermi level there, and exchanges atoms with O₂ molecules. Atoms keep their numbers in the clean stack. The near atoms' places count from the defect's centre, with z across the layers. Each is at its periodic image nearest that, so a bond may cross the cell's edge. An IAO charge is an atom's charge in our DFT code's intrinsic atomic orbitals. A distortion includes any shift of whole layers against each other, which so small a cell can exaggerate.", "band_edges_eV": {"HSE06": {"amorphous InGa₃Zn₂O₈": {"valence": 0.0, "conduction": 2.86}, "amorphous HfO₂": {"valence": 0.09, "conduction": 5.65}}, "HISS": {"amorphous InGa₃Zn₂O₈": {"valence": 0.0, "conduction": 3.81}, "amorphous HfO₂": {"valence": 0.15, "conduction": 6.51}}, "TASK": {"amorphous InGa₃Zn₂O₈": {"valence": 0.0, "conduction": 2.71}, "amorphous HfO₂": {"valence": -0.06, "conduction": 5.26}}, "r²SCAN": {"amorphous InGa₃Zn₂O₈": {"valence": 0.0, "conduction": 1.71}, "amorphous HfO₂": {"valence": -0.04, "conduction": 4.4}}}, "lowest held charges as the Fermi level rises through the gap of amorphous InGa₃Zn₂O₈": {"HSE06": ["0", "−2"], "HISS": ["0", "−2"], "TASK": ["0", "−2"], "r²SCAN": ["0", "−2"]}, "charge_transition_levels": [{"charges": "0/−1", "eV": {"HSE06": 2.12, "HISS": 2.69, "TASK": 1.18, "r²SCAN": 0.95}, "against amorphous InGa₃Zn₂O₈": {"in the gap": ["HSE06", "HISS", "TASK", "r²SCAN"]}, "in_HSE06": {"both_charges_can_be_the_lowest": false, "note": "The two charges differ in their bonds, so the distortion and any relaxation energy include that rebonding, which may have a barrier.", "from the edges of amorphous InGa₃Zn₂O₈, eV": {"over_valence": 2.12, "under_conduction": 0.74}, "from the edges of amorphous HfO₂, eV": {"over_valence": 2.02, "under_conduction": 3.53}}}, {"charges": "0/−2", "eV": {"HSE06": 1.77, "HISS": 2.34, "TASK": 0.71, "r²SCAN": 0.78}, "against amorphous InGa₃Zn₂O₈": {"in the gap": ["HSE06", "HISS", "TASK", "r²SCAN"]}, "in_HSE06": {"both_charges_can_be_the_lowest": true, "mass_weighted_distortion_angstrom_root_u": 13.5, "note": "The two charges differ in their bonds, so the distortion and any relaxation energy include that rebonding, which may have a barrier.", "from the edges of amorphous InGa₃Zn₂O₈, eV": {"over_valence": 1.77, "under_conduction": 1.09}, "from the edges of amorphous HfO₂, eV": {"over_valence": 1.68, "under_conduction": 3.87}, "eV in a cell of twice the area": 1.67}}, {"charges": "−1/−2", "eV": {"HSE06": 1.43, "HISS": 1.99, "TASK": 0.23, "r²SCAN": 0.61}, "against amorphous InGa₃Zn₂O₈": {"in the gap": ["HSE06", "HISS", "TASK", "r²SCAN"]}, "in_HSE06": {"both_charges_can_be_the_lowest": false, "note": "The two charges differ in their bonds, so the distortion and any relaxation energy include that rebonding, which may have a barrier.", "from the edges of amorphous InGa₃Zn₂O₈, eV": {"over_valence": 1.43, "under_conduction": 1.43}, "from the edges of amorphous HfO₂, eV": {"over_valence": 1.34, "under_conduction": 4.22}, "at the fixed atoms of charge −1": {"vertical_level_eV": 3.41, "relaxation_energy_eV": 1.98}, "at the fixed atoms of charge −2": {"vertical_level_eV": 0.22, "relaxation_energy_eV": 1.21}}}], "U = E(q+1) + E(q−1) − 2E(q), in eV, by q": {"−1": {"HSE06": -0.69, "HISS": -0.7, "TASK": -0.95, "r²SCAN": -0.35}}, "charge_states": [{"charge": "0", "formation_energy_eV": {"HSE06": 1.32, "HISS": 1.28, "r²SCAN": 1.14}, "in_HSE06": {"net_spin_moment_mu_B": 0, "atoms": [{"atom": "O261", "bonds_angstrom": {"O200": 1.444, "Hf151": 2.039, "Hf154": 2.236}, "bond_angles_degrees": [79.7, 114.0, 136.9], "iao_charge": -0.39}, {"atom": "Hf154", "bonds_angstrom": {"O140": 2.064, "O241": 2.067, "O205": 2.106, "O120": 2.146, "O71": 2.215, "O261": 2.236, "O217": 2.263}, "iao_charge": 1.55, "iao_charge_in_the_clean_stack": 1.57}, {"atom": "O200", "bonds_angstrom": {"O261": 1.444, "Hf142": 2.16, "Hf153": 2.813}, "bond_angles_degrees": [92.0, 96.6, 107.2], "iao_charge": -0.44, "iao_charge_in_the_clean_stack": -0.77}], "new_bonds_angstrom": {"Hf151–O261": 2.04, "Hf153–O200": 2.81, "Hf154–O261": 2.24, "O200–O261": 1.44}, "broken_bonds_angstrom": {"Hf154–O200": 3.12}, "largest_move_of_a_host_atom_angstrom": {"within 5 Å": 1.12, "beyond": 0.17}, "included_correction_for_periodic_images_eV": 0.0, "near_atoms_angstrom": {"O261": [0.0, 0.0, 0.0], "O200": [-0.9, -0.98, 0.55], "Hf151": [0.02, 0.55, 1.96], "Hf154": [1.46, -0.84, -1.48], "O241": [1.14, 1.19, -1.74], "O120": [-0.51, -1.13, -2.28], "Hf142": [-2.73, -0.02, -0.07], "O106": [-2.02, 1.13, 1.56], "O111": [0.92, -1.3, 2.29], "O100": [0.71, 2.35, 1.4], "O205": [2.66, -1.16, 0.22], "O71": [0.81, -2.78, -0.63], "O87": [-2.32, 1.17, -1.72], "Hf177": [-0.61, 1.79, -2.6], "O135": [-2.84, -1.98, -0.64], "Hf153": [-1.2, -3.01, -1.37], "Hf157": [1.98, -2.79, 1.2], "O217": [3.61, -0.22, -1.82], "O140": [2.04, -2.14, -2.96]}}, "change of HSE06's formation energy in a cell of twice the area, eV": -0.05, "higher_forms_without_the_electronic_search": {"r²SCAN": [{"eV_higher": 0.04, "net_spin_moment_mu_B": 0, "new_bonds_angstrom": {"Hf141–O261": 2.27, "Hf142–O261": 2.33, "Hf152–O261": 2.59, "Hf155–O261": 2.37, "O189–O261": 1.49}}, {"eV_higher": 0.22, "net_spin_moment_mu_B": 0, "new_bonds_angstrom": {"Ga31–O111": 1.97, "O111–O261": 1.48, "Hf150–O207": 2.22, "Hf151–O261": 2.31, "Hf152–O261": 2.14, "Hf157–O261": 2.26}, "broken_bonds_angstrom": {"O111–Hf152": 3.1, "O111–Hf157": 3.22, "Hf151–O207": 3.64}}, {"eV_higher": 0.29, "net_spin_moment_mu_B": 0, "new_bonds_angstrom": {"O111–O261": 1.5, "Hf151–O261": 2.3, "Hf152–O261": 2.13, "Hf157–O261": 2.33}, "broken_bonds_angstrom": {"Hf151–O207": 2.99}}, {"eV_higher": 0.69, "net_spin_moment_mu_B": 2, "new_bonds_angstrom": {"Hf141–O261": 2.32, "Hf142–O261": 2.45, "Hf151–O261": 2.65, "Hf152–O261": 2.21, "Hf155–O261": 2.31, "Hf175–O189": 2.77}}]}}, {"charge": "−1", "formation_energy_eV": {"HSE06": 3.43, "HISS": 3.98, "r²SCAN": 2.09}, "in_HSE06": {"net_spin_moment_mu_B": 1, "atoms": [{"atom": "O261", "bonds_angstrom": {"Hf152": 2.082, "Hf151": 2.09, "Hf157": 2.189}, "bond_angles_degrees": [101.4, 105.4, 147.0], "iao_charge": -0.62}, {"atom": "O111", "bonds_angstrom": {"Ga31": 1.969, "Hf157": 2.223, "Hf152": 2.26}, "bond_angles_degrees": [95.0, 101.8, 157.8], "iao_charge": -0.59, "iao_charge_in_the_clean_stack": -0.76}, {"atom": "Ga6", "bonds_angstrom": {"O234": 1.883, "O118": 1.889, "O75": 1.901, "O203": 1.909, "O240": 2.176}, "iao_charge": 1.08, "iao_charge_in_the_clean_stack": 1.07}, {"atom": "O93", "bonds_angstrom": {"In24": 2.131, "In32": 2.147, "In37": 2.177}, "bond_angles_degrees": [99.0, 100.3, 136.1], "iao_charge": -0.87, "iao_charge_in_the_clean_stack": -0.83}, {"atom": "In32", "bonds_angstrom": {"O230": 2.096, "O233": 2.101, "O93": 2.147, "O70": 2.194, "O231": 2.302}, "iao_charge": 1.19, "iao_charge_in_the_clean_stack": 1.19}, {"atom": "O75", "bonds_angstrom": {"Ga27": 1.895, "Ga6": 1.901, "Ga31": 1.908}, "bond_angles_degrees": [107.3, 117.8, 126.9], "iao_charge": -0.76, "iao_charge_in_the_clean_stack": -0.74}, {"atom": "O192", "bonds_angstrom": {"Hf151": 2.091, "Hf155": 2.121, "Hf152": 2.138}, "bond_angles_degrees": [103.4, 105.3, 122.2], "iao_charge": -0.79, "iao_charge_in_the_clean_stack": -0.81}, {"atom": "Hf151", "bonds_angstrom": {"O200": 1.948, "O100": 1.976, "O106": 2.035, "O261": 2.09, "O192": 2.091}, "iao_charge": 1.53, "iao_charge_in_the_clean_stack": 1.57}], "new_bonds_angstrom": {"Ga31–O111": 1.97, "In32–O233": 2.1, "Hf150–O207": 2.52, "Hf151–O261": 2.09, "Hf152–O261": 2.08, "Hf157–O261": 2.19}, "broken_bonds_angstrom": {"Ga6–O93": 2.64, "In32–O75": 2.71, "In32–O192": 2.64, "O111–Hf151": 3.46, "Hf151–O207": 3.07}, "largest_move_of_a_host_atom_angstrom": {"within 5 Å": 1.61, "beyond": 0.3}, "hirshfeld_spins": {"O111": 0.55, "O261": 0.38}, "hyperfine_couplings_MHz": [{"atom": "O111", "isotope": "O-17", "isotropic": -64.3, "principal_values": [-254.7, 30.5, 31.3]}, {"atom": "O261", "isotope": "O-17", "isotropic": -55.2, "principal_values": [-195.4, 14.7, 15.1]}, {"atom": "Ga31", "isotope": "Ga-69", "isotropic": -44.2, "principal_values": [-45.3, -44.6, -42.5]}, {"atom": "O200", "isotope": "O-17", "isotropic": -6.8, "principal_values": [-18.1, -1.2, -1.0]}], "localised_orbitals": [{"eV": 3.14, "spin": "down", "filling": 0.0, "share_on_the_near_atoms": 0.91, "largest_shares": {"O111": 0.49, "O261": 0.34}}], "included_correction_for_periodic_images_eV": 0.04, "near_atoms_angstrom": {"O200": [-0.61, 0.07, -0.12], "Hf151": [-0.27, 0.67, 1.7], "Hf154": [1.33, -0.81, -1.43], "O261": [0.38, -1.31, 1.73], "O241": [1.11, 1.21, -1.73], "O120": [-0.52, -1.15, -2.37], "Hf142": [-2.74, 0.05, -0.14], "O100": [0.73, 2.35, 1.36], "O205": [2.6, -1.07, 0.24], "O71": [0.76, -2.75, -0.63], "O106": [-2.2, 1.28, 1.52], "Hf177": [-0.66, 1.79, -2.56], "O87": [-2.43, 1.24, -1.82], "O135": [-2.63, -1.9, -0.56], "Hf153": [-1.2, -3.07, -1.42], "Hf157": [1.99, -2.72, 1.27], "O192": [-1.14, -0.13, 3.43], "O111": [1.81, -1.65, 3.21], "Hf152": [-0.39, -2.12, 3.48], "Hf155": [-3.21, 0.29, 3.25], "Ga31": [2.08, -0.22, 4.53], "O233": [0.41, -1.17, 5.21], "O230": [-2.94, 0.35, 5.35], "In32": [-0.97, 0.18, 6.04], "O75": [1.66, 0.82, 6.08], "Ga27": [1.79, 2.7, 6.25], "O231": [-1.84, -1.88, 6.58], "O70": [-1.32, 2.27, 6.58], "O203": [2.1, -1.74, 7.18], "Ga6": [2.04, 0.07, 7.78], "O93": [-0.57, 0.07, 8.15], "O240": [1.51, 2.14, 8.2], "O234": [3.86, 0.55, 7.7], "In37": [-0.58, 2.2, 8.6], "In24": [-1.76, -1.62, 8.68], "O118": [1.91, -0.32, 9.62]}}, "higher_forms_without_the_electronic_search": {"r²SCAN": [{"eV_higher": 0.08, "net_spin_moment_mu_B": 1, "new_bonds_angstrom": {"Ga31–O111": 1.96, "In32–O233": 2.11, "Hf150–O207": 2.55, "Hf151–O261": 2.09, "Hf152–O261": 2.08, "Hf157–O261": 2.2}, "broken_bonds_angstrom": {"Ga6–O93": 2.51, "In32–O75": 2.68, "O111–Hf151": 3.47, "Hf151–O207": 2.99}}, {"eV_higher": 0.22, "net_spin_moment_mu_B": 1, "new_bonds_angstrom": {"Hf141–O261": 2.67, "Hf142–O261": 2.27, "Hf151–O261": 2.25, "Hf152–O261": 2.23}, "broken_bonds_angstrom": {"O67–Hf145": 3.04}}]}}, {"charge": "−2", "formation_energy_eV": {"HSE06": 4.86, "HISS": 5.97, "r²SCAN": 2.7}, "in_HSE06": {"net_spin_moment_mu_B": 0, "atoms": [{"atom": "O261", "bonds_angstrom": {"Hf152": 2.119, "Hf155": 2.227, "Hf141": 2.262, "Hf142": 2.485, "Hf151": 2.523}, "iao_charge": -0.79}], "new_bonds_angstrom": {"O106–Hf162": 2.68, "Hf141–O261": 2.26, "Hf142–O261": 2.48, "Hf151–O261": 2.52, "Hf152–O261": 2.12, "Hf155–O261": 2.23, "Hf175–O189": 2.32}, "largest_move_of_a_host_atom_angstrom": {"within 5 Å": 0.7, "beyond": 0.14}, "included_correction_for_periodic_images_eV": 0.19, "near_atoms_angstrom": {"O200": [-0.42, 0.03, -0.02], "Hf151": [-0.14, 0.6, 1.83], "Hf154": [1.38, -0.79, -1.34], "O241": [1.18, 1.21, -1.73], "O111": [0.78, -1.25, 2.08], "Hf142": [-2.63, 0.05, -0.05], "O120": [-0.48, -1.13, -2.33], "O100": [0.72, 2.36, 1.4], "O71": [0.8, -2.74, -0.59], "O205": [2.72, -1.13, 0.24], "O106": [-2.13, 1.35, 1.58], "O261": [-1.92, -1.19, 1.98], "O87": [-2.3, 1.24, -1.75], "Hf177": [-0.56, 1.82, -2.56], "O135": [-2.65, -1.88, -0.58], "Hf153": [-1.17, -3.05, -1.38], "Hf157": [2.02, -2.75, 1.21], "Hf152": [-0.58, -2.12, 3.33], "Hf155": [-3.13, 0.26, 3.16], "Hf141": [-3.35, -2.75, 1.17]}}, "change of HSE06's formation energy in a cell of twice the area, eV": -0.27, "higher_forms_without_the_electronic_search": {"r²SCAN": [{"eV_higher": 0.39, "net_spin_moment_mu_B": 0, "new_bonds_angstrom": {"Ga31–O111": 1.87, "In32–O233": 2.17, "Hf150–O207": 2.23, "Hf151–O261": 2.05, "Hf152–O261": 2.09, "Hf157–O261": 2.23, "Hf177–O200": 2.63}, "broken_bonds_angstrom": {"O67–Hf145": 3.11, "Hf151–O207": 3.37, "Hf177–O232": 2.91}}]}}], "to_add_to_HSE06's_formation_energies_eV": {"with O from amorphous HfO₂ that is in equilibrium with the element Hf": 5.2}, "agreement_of_the_functionals": {"formation_energies_of_one_sign": "3 of 3"}, "run_times": ["r²SCAN relaxation in our DFT code, 25 runs (260 to 261 atoms): 209 to 2,054 s each on 16 vCPUs (AMD EPYC, AMD EPYC 9755, Intel Xeon, Intel Xeon 6975P-C).", "search of the defect's forms with the learned potential PET-MAD, 2 runs (261 atoms): 252 to 357 s each on 16 vCPUs (AMD EPYC, Intel Xeon).", "r²SCAN single point with a search for lower states in our DFT code, 4 runs (260 to 261 atoms): 201 to 554 s each on 32 vCPUs (AMD EPYC, AMD EPYC 9755, Intel Xeon).", "r²SCAN rough single points on the proposed forms in our DFT code, 8 runs (261 atoms): 149 to 368 s each on 16 vCPUs (AMD EPYC, AMD EPYC 9R45, Intel Xeon, Intel Xeon 6975P-C, Intel Xeon Platinum 8488C).", "relaxations with a learned potential, and not DFT, 6 runs (261 atoms): 6 to 21 s each on one shared H100.", "HSE06 relaxation in our DFT code (260 atoms): 405 s on 32 vCPUs (AMD EPYC).", "HSE06 single point with a search for lower states in our DFT code, 5 runs (260 to 261 atoms): 1,134 to 5,974 s each on 32 vCPUs (AMD EPYC, Intel Xeon).", "HSE06 relaxation in our DFT code, 5 runs (261 atoms): 26 to 50 s each on one H100.", "HSE06 single point with a search for lower states in our DFT code (261 atoms): 63 s on one H100.", "HISS single point with a search for lower states in our DFT code, 3 runs (260 to 261 atoms): 1,473 to 3,850 s each on 32 vCPUs (AMD EPYC, Intel Xeon).", "HISS single point with a search for lower states in our DFT code (261 atoms): 80 s on one H100.", "TASK single point with a search for lower states in our DFT code, 4 runs (260 to 261 atoms): 209 to 991 s each on 32 vCPUs (AMD EPYC, Intel Xeon).", "HSE06 relaxation in our DFT code (520 atoms): 54 s on one H200.", "HSE06 relaxation in our DFT code, 3 runs (521 atoms): 1,467 to 3,664 s each on 60 vCPUs (AMD EPYC)."]}